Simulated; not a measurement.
{"formula": "VFeB4", "space_group": "P6/mmm", "property": "plasma frequency and Fermi velocity", "method": {"name": "r²SCAN", "program": "The DFT code and BoltzTraP2 26.3.1", "known_error": "In our tests on 28 metals, its plasma frequencies missed the measured ones by 13% in the median and were mostly too high, most of all in the magnets Fe and FeSn, at 1.7 and 2.6 times the measured."}, "notes": ["BoltzTraP2 interpolated the bands from 480 irreducible k-points. The sums over the Fermi surface are at 300 K, without spin–orbit coupling, averaged over magnetic domains. The plasma frequency is Drude's, unscreened. All electrons are taken to have one mean free path λ, which isn't calculated. Correlations that make electrons heavier are left out.", "These are the figures of the magnetic order that is given, and can change much with that order.", "The remaining notes are on the crystal's structure and ground state.", "r²SCAN puts the magnetic metals Cr, Fe and Co too low in energy beside many of their compounds, so one that has been made can seem unstable, most of all where that element is among its competing phases.", "r²SCAN can give a metal moments that are too large, or that the real one lacks, and can choose the wrong order."], "caution": "The crystal's structure or ground state is in some doubt; see the notes after the results.", "values": {"plasma_frequency_eV": 1.71, "rms_fermi_velocity_1e5_m_per_s": 2.51, "resistivity_times_mean_free_path_1e-16_ohm_m2": 47.1, "lowest_plasma_frequency_eV": 1.03, "highest_plasma_frequency_eV": 1.96, "resistivity_times_mean_free_path_along_best_axis_1e-16_ohm_m2": 36.8, "resistivity_times_mean_free_path_along_worst_axis_1e-16_ohm_m2": 107}, "structure": {"cell": {"a": 2.987, "c": 5.953}, "sites": [["V", "1a", 0, 0, 0], ["Fe", "1b", 0, 0, 0.5], ["B", "4h", "1/3", "2/3", 0.2519]], "relaxed_in": "r²SCAN", "starting_structure": "a calculated one from the Open Quantum Materials Database"}, "ground_state": {"method": "r²SCAN", "program": "dft", "energy_above_hull_meV_per_atom": 96, "magnetic_order": "antiferromagnetic"}, "notes_on_the_results": {"notes": ["The plasma frequency is 1.96 eV in the ab plane and 1.03 along c, with a root mean square of 1.71. On their own k-mesh, these sums have 0.14 states per eV and atom at the Fermi level.", "The resistivity times λ is 36.8 × 10⁻¹⁶ Ω m² in the ab plane and 107 along c, with a harmonic mean of 47.1.", "The remaining notes are on the crystal's structure and ground state.", "A non-collinear magnetic order, of which none was calculated, is likely to be lower.", "In its magnetic order, a distortion strains the crystal by up to 0.6% and shifts atoms by up to 0.07 Å, which is averaged out in the structure that is given."]}, "run_times": {"this_property": ["r²SCAN single point with band energies, 5 runs (24 atoms, 504 k-points, spin-polarised): from 22 s (bands at 80 k-points) to 97 s (bands at 480 k-points) on 16 vCPUs, summing to 4.4 min.", "BoltzTraP2, band interpolation and Boltzmann transport, 3 runs (24 atoms, 16 bands): from 6 s (80 irreducible k-points) to 9 s (195 irreducible k-points) on 4 vCPUs (Intel Xeon), summing to 22 s.", "Together these used 72 vCPU-minutes."]}}